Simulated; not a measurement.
{"title": "Diffusion of Pt through RhAl, by Rh vacancies", "series": ["Guests in RhAl, on the Rh site", "Pt in intermetallic compounds, on a host atom's site"], "method": "Plane-wave PAW DFT in our DFT code, in a neutral periodic cell of the ideal crystal, of fixed size, at 0 K, with no zero-point energy or spin–orbit coupling. The learned potential PET-OMat-S 1.0 proposed starting structures, and gives none of the values. r²SCAN relaxed them with quicker settings: a 2×2×2 k-mesh, a smearing of 0.2 eV, coarser grids, larger cores for a host's late metals, and plane waves that fade out around 390 eV. r²SCAN's energies are single points at those structures, on a 8×8×8 mesh (interpolated from a coarser one) with that cutoff at 570 eV and a search for lower electronic and magnetic states, and are extrapolated from a smearing of 0.1 eV to none. PBEsol, RPBE and optB86b-vdW gave single points on the coarse mesh, with spin only where r²SCAN has moments and with those structures stretched to each one's own lattice, and take r²SCAN's correction for the mesh.", "search": "The potential found 4 forms and tried 32 paths between them. r²SCAN then made 5 relaxations, screened the saddles that could matter by single points, and made 2 climbing-image elastic bands, from bent starts. No saddle's vibrations were calculated. The search allows one vacancy, within 5.4 Å of the guest, and at most one host atom on a wrong site, so it leaves out clusters of vacancies. This is diffusion through the perfect lattice, while in a real film grain boundaries are often much faster.", "definitions": "The migration barrier is the highest saddle of the lowest path found on which the guest can travel without end, over the defect's lowest form. The pair has to travel as a whole, so the vacancy must also get round the guest, or leave it and come back. A binding energy is positive where the two attract. The activation energies are the highest saddle over the lone guest on its site, with and without the cost of making the vacancy, and hold at low temperature while few guests are paired. But where a vacancy costs less than the binding energy, most guests on these sites are paired in equilibrium, so the one with equilibrium vacancies counts from the pair, and equals the migration barrier. Clusters aren't allowed for. A guest that prefers another sort of site has to pay that difference too. A removed host atom goes to a reservoir at either of two limits. Each is where the host meets that pure element (face-centred cubic Rh; face-centred cubic Al) or, if that comes first, where the other element's vacancies cost nothing. Each method has its own limits, which are named as in r²SCAN. These are outer bounds, which ignore antisites, the host's other compounds and any that the guest would form. A relaxation volume is by how much the defect would swell a free crystal, and directions are on the conventional cell's three axes.", "known_errors": "Against measurements, the main method's activation energies with equilibrium vacancies, taken at a pure element's chemical potential or midway between the two and not at these records' narrower limits, were 51% off on average (2.25 eV, and at worst 101% too high, for Mo in MoSi₂) for 10 cases in TiC, ZrC, NbC, NiAl, MoSi₂, TiSi₂, CoSi₂ and TiN, and 9 were too high. That misses our mark for the values. The other functionals erred alike. The cell's size and the search's limits explain a part. The rest, which wasn't tested, is probably that real samples are off stoichiometry, and diffuse by clusters of defects or along boundaries. So diffusion in a real film may be many decades faster. The barrier wasn't checked apart from the other terms. In tests, a final mesh 1.6 times as dense moved 9 barriers by 0.01 eV on average (0.4% of their size, and 0.03 eV at most), and 21 vacancies' formation energies by 0.03 eV on average (1.4% of their size, and 0.13 eV at most). Cells of twice the size moved 14 barriers by 0.09 eV on average (3.0% of their size, and 0.39 eV at most), and 12 vacancies' formation energies by 0.07 eV on average (2.3% of their size, and 0.29 eV at most). VASP in our DFT code's place moved 7 barriers by 0.01 eV on average (0.3% of their size, and 0.02 eV at most), and 4 vacancies' formation energies by 0.01 eV on average (0.3% of their size, and 0.02 eV at most). The search can miss a lower path or form. Of 53 routes that a test searched again, twice as hard and with other potentials, 4 ended with a saddle or a resting form over 0.1 eV lower, and 2 with one that much higher, by up to 23% of the barrier. Binding energies are less sure in proportion. The denser mesh moved 7 of them by 0.03 eV on average (9% of their size, and 0.06 eV at most), and the larger cells moved 10 by 0.04 eV (10%, and 0.14 eV at most).", "doubts": ["Some of these results are doubtful; see the notes after them."], "host": {"name": "RhAl", "structure": "CsCl type", "space_group": "Pm-3m (221)", "r²SCAN lattice constants, Å": [2.979, 2.979, 2.979], "r²SCAN bulk modulus, GPa": 213, "supercell": "108 sites, at least 12.64 Å from their images", "formation energy, eV per atom": {"r²SCAN": -1.16, "PBEsol": -1.09, "RPBE": -1.06, "optB86b-vdW": -1.07}, "r²SCAN mean Bader charges, e": {"Rh": -2.14, "Al": 2.14}, "r²SCAN chemical potentials, in eV from the pure elements'": {"Rh-rich (where Al vacancies cost nothing)": {"Rh": -0.2, "Al": -2.13}, "Al-rich (where Rh vacancies cost nothing)": {"Rh": -1.99, "Al": -0.34}}}, "values": {"migration barrier, eV": {"r²SCAN": 3.71, "PBEsol": 3.64, "RPBE": 3.28, "optB86b-vdW": 3.45}, "vacancy's formation energy, eV": {"against pure Rh": {"r²SCAN": 1.99, "PBEsol": 1.94, "RPBE": 1.82, "optB86b-vdW": 1.85}, "Rh-rich (where Al vacancies cost nothing)": {"r²SCAN": 1.78, "PBEsol": 1.94, "RPBE": 1.59, "optB86b-vdW": 1.73}, "Al-rich (where Rh vacancies cost nothing)": {"r²SCAN": 0.0, "PBEsol": 0.0, "RPBE": 0.0, "optB86b-vdW": 0.0}}, "activation energy with equilibrium vacancies, eV": {"Rh-rich (where Al vacancies cost nothing)": {"r²SCAN": 5.18, "PBEsol": 5.29, "RPBE": 4.6, "optB86b-vdW": 4.9}, "Al-rich (where Rh vacancies cost nothing)": {"r²SCAN": 3.71, "PBEsol": 3.64, "RPBE": 3.28, "optB86b-vdW": 3.45}}, "binding energy of the lowest pair, eV": {"r²SCAN": 0.32, "PBEsol": 0.29, "RPBE": 0.27, "optB86b-vdW": 0.28}, "activation energy at a fixed concentration of vacancies, eV": {"r²SCAN": 3.4, "PBEsol": 3.36, "RPBE": 3.01, "optB86b-vdW": 3.17}, "r²SCAN binding energy of a pair 5.16 Å apart, partly with the quicker settings, eV": 0.11, "the path's highest hop that moves the guest": {"in which": "the guest moves 3.0 Å", "its top over the lowest pair, eV": {"r²SCAN": 3.59, "PBEsol": 3.5, "RPBE": 3.09, "optB86b-vdW": 3.26}}, "directions": "That barrier is for travel in all three dimensions.", "agreement": "r²SCAN, PBEsol, RPBE and optB86b-vdW put the migration barrier from 3.28 to 3.71 eV, a spread of 12% of r²SCAN's value."}, "rates": {"about": "Each is log₁₀ of a rate in s⁻¹, as ν exp(−E/kT) with that functional's energy. ν is 4.2 THz, the frequency in a sine-shaped well of the limiting hop's r²SCAN height, length and mass. That leaves out the entropy and the number of equivalent hops, which can add two or more decades, and an error of 0.1 eV is 0.75 decades at 400 °C.", "one pair's passages over the highest saddle": {"100 °C": {"r²SCAN": -37.5, "PBEsol": -36.6, "RPBE": -31.7, "optB86b-vdW": -33.9}, "400 °C": {"r²SCAN": -15.2, "PBEsol": -14.6, "RPBE": -12.0, "optB86b-vdW": -13.2}, "800 °C": {"r²SCAN": -4.8, "PBEsol": -4.5, "RPBE": -2.8, "optB86b-vdW": -3.6}}}, "the lowest form, in r²SCAN": {"form": "The guest is on a site of Rh, 0.01 Å from its centre. Empty site: Rh (3.0 Å from the guest).", "guest's nearest atoms' distances, Å": {"Al": [2.59, 2.59, 2.59, 2.59, 2.6, 2.6, 2.6, 2.6], "Rh": [2.97, 2.97, 2.97, 2.97, 2.97]}, "guest's Bader charge, e": -2.83, "guest's Bader volume, Å³": 26.4, "guest's moment, μB": 0.0, "relaxation volume, Å³": -2.0, "atoms around the guest (x y z from it, Å)": "Al -1.45 -1.45 1.58; Al 1.45 -1.45 1.58; Al -1.45 1.45 1.58; Al 1.45 1.45 1.58; Al 1.51 -1.51 -1.49; Al -1.51 -1.51 -1.49; Al -1.51 1.51 -1.49; Al 1.51 1.51 -1.49; Rh 0.00 -2.97 0.01; Rh 0.00 2.97 0.02; Rh 2.97 0.00 0.02; Rh -2.97 0.00 0.01; Rh 0.00 0.00 -2.97"}, "the highest saddle, in r²SCAN": {"on a hop in which": "an atom of Rh moves 3.05 Å", "that atom's nearest atoms' distances, Å": {"Al": [2.32, 2.32, 2.33, 2.33]}, "guest's nearest atoms' distances, Å": {"Al": [2.57, 2.57, 2.6, 2.6, 2.62, 2.62, 2.63, 2.63], "Rh": [2.95, 2.98, 2.99, 3.0, 3.0, 3.33]}, "guest's Bader charge, e": -2.56, "guest's Bader volume, Å³": 25.1, "guest's moment, μB": 0.0, "relaxation volume, Å³": 4.5, "atoms around the guest (x y z from it, Å)": "Al -1.44 1.45 1.56; Al -1.44 -1.45 1.56; Al -1.50 1.49 -1.52; Al -1.50 -1.49 -1.52; Al 1.52 1.66 1.35; Al 1.52 -1.66 1.35; Al 1.52 -1.51 -1.53; Al 1.52 1.51 -1.53; Rh -2.95 0.00 0.01; Rh 2.98 0.00 0.00; Rh 0.02 0.00 -2.99; Rh -0.01 3.00 -0.03; Rh -0.01 -3.00 -0.03; Rh 1.49 0.00 2.98"}, "path": {"about": "Energies here are r²SCAN's with the quicker settings, over form A, which is the lowest with the final ones. These hops can be repeated without end, and each round advances the guest by 2.11 Å along [0 1 1] on average.", "forms": {"A": {"energy, eV": 0.0, "form": "The guest is on a site of Rh, 0.01 Å from its centre. Empty site: Rh (3.0 Å from the guest)."}, "B": {"energy, eV": 0.22, "form": "The guest is on a site of Rh, 0.01 Å from its centre. Empty site: Rh (4.2 Å from the guest)."}}, "hops": [{"from": "A", "to": "B", "in which": "an atom of Rh moves 3.05 Å", "top, eV": 3.58}, {"from": "B", "to": "A", "in which": "an atom of Rh moves 3.05 Å", "top, eV": 3.58}, {"from": "A", "to": "A", "in which": "the guest moves 3.0 Å", "top, eV": 3.54}]}, "notes_on_the_results": {"doubts": ["A host atom's hop limits the path, and atoms can take wrong sites well under its top. Cycles with two host atoms on wrong sites weren't tried, so the barrier is an upper bound."]}, "run_times": ["r²SCAN relaxation of the perfect supercell, in our DFT code (108 atoms): 87 s on 16 vCPUs (AMD EPYC).", "r²SCAN single points at the full cutoff, on the fine mesh with a search for lower electronic states, and on the coarse mesh, in our DFT code, 6 runs (107 to 108 atoms): 49 to 70 s each on one H100.", "single points in PBEsol, RPBE, optB86b-vdW, in our DFT code, 4 runs (107 to 108 atoms): 10 to 19 s each on one H100.", "relaxations of a reference crystal or molecule in each functional, in our DFT code, 8 runs (1 to 2 atoms): 6 to 71 s each on 8 vCPUs (AMD EPYC, AMD EPYC 9755, Intel Xeon).", "a search for forms and paths with the learned potential PET-OMat-S 1.0, which only proposes structures (107 atoms): 332 s on 8 vCPUs (Intel Xeon).", "a stretch of the search for the lowest path, which is many r²SCAN relaxations and elastic bands, in our DFT code (107 atoms): 33 s on one H100.", "a search for single sites' forms with the learned potential PET-OMat-S 1.0, which only proposes structures, 2 runs (107 to 108 atoms): 40 to 233 s each on 4 vCPUs (AMD EPYC, Intel Xeon).", "r²SCAN relaxations of one site, in our DFT code, 2 runs (107 to 108 atoms): 32 to 55 s each on 8 vCPUs (AMD EPYC, AMD EPYC 9755)."]}